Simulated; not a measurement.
{"formula": "Sr3In7Ga2", "space_group": "Cmmm", "property": "optical response and colour of a metal", "method": {"name": "r²SCAN", "program": "dft", "known_error": "In our tests on 21 metals, its reflectance near 633 nm missed the measured one by 4 percentage points in the median, but by 19 to 28 in copper, TiN and AuAl₂, and in an earlier test by 38 in VN."}, "notes": ["The spectrum is that of independent particles, without local fields or spin–orbit coupling. The free electrons' damping isn't calculated, but taken as 0.1 eV. The transitions between bands are smeared by 0.1 eV, and their lifetimes, which would smooth peaks and dips, are left out.", "A reflectance is a flat surface's at normal incidence, and the colour is that of its mirror reflection in daylight. They and ε are means over polarisations. The film is free-standing and has that mean ε, and the sunlight is AM1.5G. The sphere is far smaller than the wavelength, and a value for a range is a mean over photon energy. The dip is the lowest clear local minimum from 390 to 750 nm, and its place is only rough.", "The lowest plasmon is taken as the first energy at which ε₁ rises through zero with an ε₂ under 2, or under 5 if that zero is sharp. The strongest peak of energy loss can lie far higher. Over 8 eV ε₁ often grazes zero, so the plasmon can be many eV wide, and another zero could have counted. Its energy hasn't been tested against measurement."], "structure": {"cell": {"a": 4.763, "b": 29.793, "c": 4.714}, "sites": [["Sr", "2a", 0, 0, 0], ["Sr", "4j", 0, 0.319, 0.5], ["In", "2c", 0.5, 0, 0.5], ["In", "4i", 0, 0.2262, 0], ["In", "4i", 0, 0.4169, 0], ["In", "4j", 0, 0.083, 0.5], ["Ga", "4i", 0, 0.1364, 0]], "relaxed_in": "r²SCAN", "starting_structure": "a calculated one from the Alexandria database"}, "values": {"unscreened_plasma_energy_of_free_electrons_eV": 4.22, "least_unscreened_plasma_energy_over_polarisations_eV": 3.38, "polarisation_of_plasmon_and_onset": "along c", "lowest_plasmon_eV": 11.28, "interband_onset_eV": null, "reflectance_percent": {"450 nm": 61, "550 nm": 64, "633 nm": 62, "650 nm": 62}, "permittivity_at_633_nm": {"ε1": -6.1, "ε2": 25}, "dip_in_reflectance": {"wavelength_nm": 390, "reflectance_percent": 59}, "interband_ε2": {"0.5 eV": 92, "0.75 eV": 47, "1 eV": 31, "1.25 eV": 25, "1.5 eV": 26, "2 eV": 24, "3 eV": 13, "5 eV": 3.8}, "plasmonic_quality_−ε1/ε2_at_633_nm": 0.24, "colour_CIELAB": {"L*": 83, "a*": -1, "b*": 2, "C*": 2}, "sunlight_absorbed_by_an_opaque_piece_percent": 35, "daylight_through_a_10_nm_film_percent": 20, "width_of_hyperbolic_range_eV": 0.0, "absorption_of_a_small_sphere_in_water_um2_per_um3": {"400 to 700 nm": 15, "700 to 1350 nm": 5.2}, "mean_interband_ε2_from_800_to_2500_nm": 38}, "ground_state": {"method": "r²SCAN", "program": "dft", "energy_above_hull_meV_per_atom": 80, "magnetic_order": "none"}, "notes_on_the_results": {"notes": ["The free electrons' plasma energy is 4.22 eV (4.6 along a, 3.4 along b and 4.6 along c). The plasmon is given for light polarised along c, where the crystal conducts best. That polarisation's ε₁ first rises through zero at 1.26 eV, but with an ε₂ of 21 that is too damped to count as a plasmon. The lowest zero that is sharp, or has little loss, is the plasmon at 11.28 eV.", "For light polarised along c, the ε₂ of the transitions between bands is already over 1 at 0.3 eV, the lowest energy that is looked at, so no onset is given. A clear window, in which it stays under 1 just above the plasmon, is looked for only where the plasmon lies under 5 eV.", "The absorption of a small sphere of it in water has no strong, clear peak between 0.5 and 5 eV, but rises to 135 μm² per μm³ by 5 eV. The sphere's plasmon needs ε₁ near −3.5 and a small ε₂.", "From 1.27 eV to 1.49 eV, ε₁ is negative for one polarisation and positive for another. But to count as hyperbolic it has to be larger in size than ε₂ in both, and no such range is 0.05 eV wide. Within that stretch it comes nearest at 1.40 eV, where ε is −5.0 + 25i along a, −9.9 + 27i along b and 2.4 + 25i along c.", "The remaining notes are on the crystal's structure and ground state.", "The crystal's relaxation began in space group P2/m with 12 atoms in the primitive cell, and ended within 0.03 Å of the higher symmetry of space group Cmmm."]}, "run_times": {"this_property": ["r²SCAN single point with independent-particle optics (12 atoms, 196 k-points, 98-point k-mesh for the optics, 182 bands, k·p interpolation between the k-points): 75 s on 16 vCPUs (AMD EPYC)."]}}